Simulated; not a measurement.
{"formula": "KGaH2", "space_group": "Pnma", "property": "electric field gradients and quadrupole couplings", "method": {"name": "r²SCAN", "program": "dft", "known_error": "In our tests on 74 crystals, 83 quadrupole couplings of various elements lay typically 10% from the measured ones, and within 25% four times in five, though small ones can be far off."}, "notes": ["The gradients are for atoms at rest. Vzz is the tensor's principal value of largest size. A coupling is the size of eQVzz/h, for the isotope's tabulated quadrupole moment Q (Stone, IAEA, INDC(NDS)-0833, 2021). A site's number counts its element's sites in the structure's order.", "Our tests had no ²H.", "The remaining notes are on the crystal's structure and ground state.", "The gap in r²SCAN is typically 20 to 30% too narrow, by our tests."], "values": {"sites": {"K": {"Vzz_1e21_V_per_m2": 1.16, "asymmetry": 0.03, "isotope": "39K", "quadrupole_coupling_size_MHz": 1.69, "highest_NQR_line_MHz": 0.845}, "Ga": {"Vzz_1e21_V_per_m2": 5.98, "asymmetry": 0.54, "Vzz_axis": "at 54° to the line to its nearest atom, an H", "isotope": "69Ga", "quadrupole_coupling_size_MHz": 24.7, "highest_NQR_line_MHz": 13.0}, "H1": {"Vzz_1e21_V_per_m2": 0.79, "asymmetry": 0.0, "isotope": "2H", "quadrupole_coupling_size_MHz": 0.054, "highest_NQR_line_MHz": 0.041}, "H2": {"Vzz_1e21_V_per_m2": 0.8, "asymmetry": 0.06, "isotope": "2H", "quadrupole_coupling_size_MHz": 0.055, "highest_NQR_line_MHz": 0.042}}}, "structure": {"cell": {"a": 7.185, "b": 4.427, "c": 8.944}, "sites": [["K", "4c", 0.1245, 0.25, 0.1721], ["Ga", "4c", 0.065, 0.25, 0.538], ["H", "4c", 0.1007, 0.25, 0.7191], ["H", "4c", 0.2865, 0.25, 0.4852]], "relaxed_in": "r²SCAN", "starting_structure": "a guess, made by putting other elements into another crystal's structure, and relaxing or resizing it with learned potentials"}, "ground_state": {"method": "r²SCAN", "program": "dft", "energy_above_hull_meV_per_atom": 0, "magnetic_order": "none"}, "notes_on_the_results": {"notes": ["By Löwdin's projections, Ga's p orbital along the axis of Vzz holds 0.68 electrons, and the two across it 0.87 each on average. These counts move charge from anions to cations, so they compare only between sites with like neighbours, and to about 0.03 electron. In our tests an imbalance of under 0.2 electron followed the gradient poorly."]}, "run_times": {"this_property": ["r²SCAN single point with electric field gradients (16 atoms, 144 k-points): 17 s on 4 vCPUs (Intel Xeon).", "r²SCAN single point (16 atoms, 144 k-points): 25 s on 4 vCPUs (Intel Xeon).", "Together these used 2.8 vCPU-minutes."]}}